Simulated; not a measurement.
{"formula": "Eu2Os3B5", "space_group": "C2", "property": "surface energy and work function", "of": {"face": "(2 0 -1)", "termination": "half a plane of B, with Eu at 0.35 Å beneath it as cut"}, "method": {"name": "r²SCAN on a slab", "program": "dft", "known_error": "In our r²SCAN tests on four faces of Fe and Ni, work functions were 0.25 to 1.0 eV too low, and Fe's mean surface energy matched measurement; other magnets' are untested."}, "notes": ["The slab was started in the crystal's magnetic order, and no other was tried at the face.", "The surface stress is rough: in our test on one face of a metal, it went from 0.8 to 1.9 N/m with the mesh and the thickness.", "The moments are sizes, for each element's outermost atoms, however deep those lie. Each is within a sphere whose radius is about 0.4 of its atom's shortest bond, so a change in that bond at the face changes the value by that alone.", "The cut leaves half of one plane on each side, and a face that ends in a whole plane can have very different values.", "The cut breaks 22.3 Eu–B (2.71 to 3.00 Å), 22.3 Eu–Os (3.29 to 3.37 Å), 11.2 Eu–Eu (3.64 to 3.72 Å) and 3.7 Os–B (1.97 Å) bonds per nm², for the two new faces together.", "The slab is bare and stoichiometric. A learned potential (PET-OMat) chose its cut and starting positions, from which r²SCAN relaxed it. A reconstruction may have been missed, and no other thickness was tried.", "The values leave out spin–orbit coupling.", "The remaining notes are on the crystal's structure and ground state.", "r²SCAN puts Eu's filled 4f levels too high, which narrows the gap of a compound of divalent Eu or closes it, and its volume can be 5% too small. It also binds trivalent Eu too weakly, by about 0.6 eV for each Eu atom beyond its usual error, in our test against measurement.", "r²SCAN can choose the wrong magnetic order in a metal."], "structure": {"cell": {"a": 10.685, "b": 4.059, "c": 8.054, "beta": 125.23}, "sites": [["Eu", "4c", 0.165, 0, 0.7648], ["Os", "2a", 0, 0.2157, 0], ["Os", "4c", 0.1326, 0.4848, 0.4042], ["B", "2b", 0, 0.4946, 0.5], ["B", "4c", 0.0259, 0.7223, 0.12], ["B", "4c", 0.1456, 0.0011, 0.3129]], "relaxed_in": "r²SCAN", "starting_structure": "a measured one from the Crystallography Open Database", "slab": {"atoms": 80, "thickness_A": 10.6, "surface_cell": {"a": 8.12, "b": 13.23, "gamma": 90.0}}}, "values": {"surface_energy_J_per_m2": 1.85, "work_function_eV": 2.41, "tensile_surface_stress_averaged_over_directions_N_per_m": 1.2, "outer_atoms_move_out_from_slab_middle_A": {"B": -0.1}, "moment_within_spheres_of_topmost_atoms_μB": {"Eu": 6.77}, "their_moment_within_spheres_in_the_crystal_μB": {"Eu": 6.61}}, "ground_state": {"method": "r²SCAN", "program": "dft", "energy_above_hull_meV_per_atom": 0, "magnetic_order": "antiferromagnetic"}, "notes_on_the_results": {"notes": ["Another cut of this face gives 1.83 J/m², as the mean of its two sides.", "The remaining notes are on the crystal's structure and ground state.", "Spin–orbit coupling takes the ground state's density of states at the Fermi level from 0.57 to 0.70 per eV per atom."]}, "run_times": {"this_property": ["The learned potential PET-OMat, first guess at the structure, which DFT may not use (20 atoms): 10 s on 4 vCPUs (AMD EPYC).", "The learned potential PET-OMat, screening and relaxations of candidate slabs, 4 runs: from 48 s (at most 96 atoms, 1 face) to 4.0 min (at most 96 atoms, 12 faces) on 16 vCPUs, summing to 8.5 min.", "r²SCAN relaxation in a fixed cell, 5 runs (spin-polarised, cell with vacuum): from 72 s (20 atoms, 63 k-points, 7 steps) to 12 min (80 atoms, 15 k-points, 9 steps) on 16 vCPUs, summing to 22 min.", "r²SCAN single point, 10 runs (spin-polarised): from 1.9 min (40 atoms, 70 k-points, cell with vacuum) to 9.4 min (80 atoms, 35 k-points, cell with vacuum) on 16 vCPUs, summing to 41 min.", "Together these used 19 vCPU-hours.", "These runs were for 5 cuts of its faces together."]}}